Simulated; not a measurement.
{"formula": "Na2Y2HfS6", "space_group": "C2/m", "property": "orbital make-up of the electronic states", "method": {"name": "r²SCAN, with Löwdin's projections of the states", "program": "our DFT code", "known_error": "In our tests on 61 crystals, our DFT code and VASP agreed within 0.05 eV on a centre and 1 point on a share nine times in ten, but another choice of orbitals often changes a share by 10 to 60% of itself, and typically moves a centre by 0.1 eV, or by 0.3 for an early metal's d and 0.7 for a metal's p."}, "notes": ["Our DFT code projects the states on free atoms' orbitals, made orthogonal by Löwdin's method, and our own script averages over energy, so counts and shares are approximate.", "A shell's centre is the mean energy of the middle 80% of its filled states, over all its element's atoms, and its marks are the means around their 10% and 90% points. Its count includes its share of the bonds, so a formally empty shell has one too.", "Energies are from the valence-band top, and states are counted down to −17 eV. A shell may have gaps between its marks, so its centre is a mean and needn't be a level. Weight in a distant band can pull a mark far out, and the centre too.", "The shares of the highest filled and the lowest empty state are means over any states that are degenerate with them. Those within 0.3 eV can differ, since a flatter band nearby can outweigh that state.", "The rest of the states lies in shells that aren't named, such as most elements' outer s, or in no orbital, as between the atoms. Most metals' empty p shells aren't projected on, so their neighbours' counts and shares take in part of that weight.", "The d shell of Y is wide enough to take in part of the neighbours' states, so its weight in the filled states can be too high.", "These states are calculated without spin–orbit coupling, which would split Hf 5d.", "The remaining notes are on the crystal's structure and ground state.", "The gap in r²SCAN is typically 20 to 30% too narrow, by our tests."], "structure": {"cell": {"a": 6.761, "b": 11.577, "c": 7.036, "beta": 108.66}, "sites": [["Na", "4g", 0, 0.1693, 0], ["Y", "4h", 0, 0.3341, 0.5], ["Hf", "2c", 0, 0, 0.5], ["S", "4i", 0.2378, 0, 0.2813], ["S", "8j", 0.2304, 0.1587, 0.7201]], "relaxed_in": "r²SCAN", "starting_structure": "a calculated one from the Alexandria database"}, "values": {"filled_shells": {"Y 4d": {"electrons_per_atom": 1.8, "centre_eV": null, "lower_mark_eV": null, "upper_mark_eV": -1.1}, "Hf 5d": {"electrons_per_atom": 2.5, "centre_eV": null, "lower_mark_eV": null, "upper_mark_eV": -1.7}, "S 3p": {"electrons_per_atom": 4.8, "centre_eV": -1.73, "lower_mark_eV": -3.1, "upper_mark_eV": -0.5}}, "shares_within_0.3_eV_of_the_valence_band_top_percent": {"S 3p": 96, "Y 4d": 2, "Hf 5d": 1, "the rest": 2}, "shares_within_0.3_eV_of_the_conduction_band_bottom_percent": {"Y 4d": 41, "Hf 5d": 35, "S 3p": 13, "the rest": 11}, "shares_of_the_highest_filled_state_percent": {"S 3p": 98, "the rest": 2}, "shares_of_the_lowest_empty_state_percent": {"Y 4d": 44, "Hf 5d": 33, "S 3p": 13, "the rest": 10}}, "ground_state": {"method": "r²SCAN", "program": "our DFT code", "energy_above_hull_meV_per_atom": 11, "magnetic_order": "none"}, "notes_on_the_results": {"notes": ["Part of Y 4d lies far down, among the s bands, which pull its lower mark down to −11.4 eV, and can pull its centre too, which comes out at −3.11 eV, so neither is given as a value.", "Part of Hf 5d lies far down, among the s bands, which pull its lower mark down to −10.8 eV, and can pull its centre too, which comes out at −3.21 eV, so neither is given as a value."]}, "run_times": {"this_property": ["Our DFT code, r²SCAN single point with density of states (11 atoms, 100 k-points, 900-point k-mesh for the density of states): 22 s on 16 vCPUs (Intel Xeon)."]}}